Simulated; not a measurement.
{"formula": "ThO2", "space_group": "Fm-3m", "property": "the elastic constants, and the bulk, shear and Young's moduli, in a hybrid", "method": {"name": "small strains in a hybrid, starting from the crystal as relaxed in B3LYP", "program": "dft", "run_in": "B3LYP", "as_run": ["The DFT code strained the relaxed crystal in B3LYP. Its stresses are corrected for a coarse k-mesh by runs of r²SCAN."], "in_general": "The crystal is strained slightly along each independent direction, in the hybrid that relaxed it and its own magnetic order. Each cell's atoms are relaxed on a coarse k-mesh, and r²SCAN's change of stress on a fine one corrects for that, except in a magnetic or correlated insulator, or where a strain nearly closes r²SCAN's gap. The moduli are Hill's means at 0 K. The DFT code relaxes the crystal and each strained cell's atoms, and gives the stresses. Our own scripts combine them and fit the constants."}, "notes": ["The DFT code strained the relaxed crystal in B3LYP. Its stresses are corrected for a coarse k-mesh by runs of r²SCAN."], "values": {"bulk_modulus_in_GPa": 191, "shear_modulus_in_GPa": 92, "Young's_modulus_in_GPa": 237}, "structure": {"cell": {"a": 5.642}, "sites": [["Th", "4a", 0, 0, 0], ["O", "8c", 0.25, 0.25, 0.25]], "relaxed_in": "B3LYP", "starting_structure": "a measured one from the Crystallography Open Database"}, "notes_on_the_results": {"notes": ["Elastic constants in GPa (atoms relaxed under strains of about 1%): C₁₁ = 365, C₁₂ = 105, C₄₄ = 72.4.", "A polycrystal, by Hill's mean: bulk modulus 191 GPa, shear modulus 91.8 GPa, Young's modulus 237 GPa, Poisson's ratio 0.29.", "Held at B3LYP's lattice and not its own, and with its atoms relaxed, r²SCAN gives a bulk modulus of 183 GPa and a shear modulus of 88.5 GPa."]}, "run_times": {"this_calculation": ["r²SCAN relaxation in a fixed cell for the elastic constants, 3 runs (3 atoms, 432 k-points): from 4 s (1 step) to 6 s (3 steps) on 4 vCPUs (Intel Xeon), summing to 16 s.", "B3LYP relaxation in a fixed cell for the elastic constants, 2 runs (3 atoms, 4×4×4 k-mesh, 2 steps): 5 to 7 s each on 16 vCPUs.", "r²SCAN single point for the elastic constants, 4 runs (3 atoms): from 3 s (4×4×4 k-mesh) to 5 s (432 k-points) on 4 vCPUs, summing to 16 s.", "Together these used 5.3 vCPU-minutes."]}}